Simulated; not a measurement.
{"property": "how strain changes a hop's barrier", "host": "anatase TiO2", "formula": "TiO2", "defect": "an interstitial Cl", "symbol": "Cl_i", "method": "Plane-wave PAW DFT, in a supercell of 162 sites with one k-point away from Γ, Gaussian smearing of 0.01 eV and no symmetry, at 0 K and without vibrations, dispersion or spin–orbit coupling. The starts are the lowest form and the highest saddle of the lowest path for long-range travel that a search with elastic bands had found in r²SCAN, without strain and with an older build. r²SCAN relaxed the atoms to 0.005 eV/Å without strain, and to 0.01 at each strain of the series. The saddle, to twice those forces, came from a minimum-mode search that tested its curvature and order once but not its ends, and was mostly followed by relaxations across that mode and our own Newton steps along it. HSE06 and PBEsol each moved the atoms again, without strain. Each method has its own lattice and elastic constants, and its cutoff's middle is 570 eV in r²SCAN, 510 eV in HSE06 and 510 eV in PBEsol. Each relaxed cell was searched for lower electronic states. A strained one starts from the unstrained structure and magnetic order, so another form may come lower under strain. Dipoles come from the stress less the perfect supercell's, averaged over the defect's own symmetry. Charged formation energies have Kumagai and Oba's correction, with r²SCAN's static permittivity and its slope in the strain. Their dipoles take the band edge's own slope, in place of the program's estimated offset. A barrier is a plain difference of energies.", "known_error": "This kind missed its check against measurements. The main methods missed five measured migration volumes, all small, by 93% of their mean size on average. Only one was in a host with a gap, germanium, where r²SCAN has the right sign but over twice the size. No saddle's anisotropy was checked. A migration volume can depend on the supercell's size, mostly in oxides and Ge. In r²SCAN a larger supercell changed 13 of 77 migration volumes by over 10% and 0.5 Å³, with a median of 19% among those. Ten of them were among the 32 in oxides, and two among the five in Ge.", "definitions": "Strain and stress are positive in tension. The conventional cell's a lies along x and its b in the plane of x and y, and tensors are listed as xx, yy, zz, yz, xz and xy. The elastic dipole is minus the formation energy's slope in the strain, with the atoms' chemical potentials fixed. The relaxation volume is that energy's slope in the pressure, where 1 Å³ is 6.24 meV/GPa. It's the crystal's change of volume at a fixed number of sites. An atom's listed neighbours are only its nearest, and may leave out bonds that are over about a tenth longer. A charged defect's values depend on where its electrons go, and have the Fermi level tied to the valence band's top unless they name the conduction band. Where a strain splits either edge, dipoles and slopes take its mean. The barrier is the saddle's energy over the lowest form's, which needn't lie beside it, and leaves out the defect's formation. The migration dipole is the saddle's less the mean over the lowest form's orientations, and a positive migration volume means that pressure raises the barrier. Under biaxial strain the crystal is a film on the named plane with a free face, and under uniaxial stress a bar along the named direction with free sides, both by linear elasticity. Slopes are for the printed orientation under each equivalent plane or direction. The series takes at each sign the one that lowers the energy most, as if the defect could turn, and does so for the form and the saddle separately, so it gives the easiest copy of this hop, which needn't be enough for long-range travel. The barrier's slopes hold only while a strain splits the lowest form's orientations by less than kT.", "notes": ["This host's static permittivity grows quickly under tension, and its inverse is extrapolated linearly, so charged states' values there are less sure.", "In its lowest form the added Cl has taken a site of O, and the lattice nearby has made room for the O that it ousted.", "Another form lay within 0.15 eV of the lowest, and could fall below it under strain.", "Another path's top lay within 0.15 eV of this saddle, and could come lower under strain.", "This charge needn't be the stable one at a given Fermi level.", "Without strain, one such path runs only within one plane, or any equivalent one, and the search found none as low that spreads further.", "In HSE06 a first try at the saddle didn't finish, so its limits on the forces are 2.5 times the usual ones.", "At a biaxial strain of -2% in r²SCAN, the saddle may have changed its form, as an atom moved 0.39 Å."], "host_crystal": {"space_group": "I4_1/amd", "a_b_c_Å": {"r²SCAN": [3.777, 3.777, 9.581], "HSE06": [3.759, 3.759, 9.586], "PBEsol": [3.77, 3.77, 9.553]}, "volume_per_atom_Å3": {"r²SCAN": 11.39, "HSE06": 11.29, "PBEsol": 11.31}, "bulk_modulus_GPa": {"r²SCAN": 189, "HSE06": 201, "PBEsol": 181}, "elastic_constants_in_r²SCAN_GPa": {"C11": 363, "C12": 159, "C13": 152, "C33": 209, "C44": 51, "C66": 65}, "band_gap_eV": {"r²SCAN": 2.52, "HSE06": 3.71, "PBEsol": 2.1}, "gap_under_pressure_meV_per_GPa": {"r²SCAN": -3.4, "HSE06": -1.3, "PBEsol": -7.5}}, "lowest_form": {"charge": 1, "net_spin_μB": 0, "structure_in_r²SCAN": {"point_group_within_0.1_Å": "m", "in_words": "One Cl has 2 Ti at 2.31 Å, 1 Ti at 2.49 Å and 5 O at 2.67 to 2.77 Å, and lies 0.55 Å from a site of O, which in the perfect crystal has 3 neighbours at a mean 1.95 Å. One O has 1 O at 1.45 Å, and lies 0.75 Å from a site of O, which in the perfect crystal has 3 neighbours at a mean 1.95 Å. One O has 1 O at 1.45 Å and 1 Ti at 2.11 Å, and lies 0.71 Å from a site of O, which in the perfect crystal has 3 neighbours at a mean 1.95 Å. The host's other largest moves are Ti by 0.40 Å, O by 0.39 Å, Ti by 0.39 Å and O by 0.38 Å.", "nearest_atoms_Å": ["O -0.40 0.00 -0.12", "O -1.85 0.00 -0.13", "Cl 2.25 0.00 0.25", "Ti -1.14 0.00 -2.12", "Ti 2.66 2.27 0.36", "Ti 2.67 -2.27 0.35", "Ti 2.64 0.00 -2.21", "O 0.74 2.27 0.74", "O 0.74 -2.27 0.73", "O 2.65 1.91 -1.62", "O 2.65 -1.91 -1.61"]}, "Bader_charges_and_volumes_in_r²SCAN": "Cl -0.62 e and 19.8 Å³; O -0.62 e and 10.2 Å³; O -0.61 e and 10.4 Å³; the perfect host's O -1.19 e and 13.6 Å³; the perfect host's Ti +2.37 e and 6.9 Å³", "elastic_dipole_eV": {"r²SCAN": [11.3, 25.6, 13.7, 0.0, -0.4, 0.0], "HSE06": [12.3, 26.5, 14.1, 0.0, -0.5, 0.0], "PBEsol": [10.6, 23.2, 12.7, 0.0, -0.4, 0.0]}, "relaxation_volume_Å3": {"r²SCAN": 12.9, "HSE06": 12.9, "PBEsol": 12.3}, "relaxation_volume_with_the_Fermi_level_at_the_conduction_band_Å3": {"r²SCAN": 12.4, "HSE06": 12.7, "PBEsol": 11.1}}, "saddle": {"charge": 1, "net_spin_μB": 0, "structure_in_r²SCAN": {"point_group_within_0.1_Å": "1", "in_words": "One Cl lies between the sites, with 1 O at 1.64 Å and 1 Ti at 2.30 Å. One O has 1 Cl at 1.64 Å and 2 Ti at 1.93 to 2.02 Å, and lies 0.82 Å from a site of O, which in the perfect crystal has 3 neighbours at a mean 1.95 Å. The host's other largest moves are Ti by 0.46 Å, Ti by 0.36 Å, O by 0.33 Å and O by 0.33 Å.", "nearest_atoms_Å": ["O -0.35 -0.19 0.72", "Cl 0.35 0.19 -0.72", "Ti -2.06 0.38 0.02", "Ti 0.14 0.44 2.58", "Ti 2.52 0.41 0.00", "O -2.02 -1.53 -0.46", "O -2.03 0.38 -2.00"]}, "Bader_charges_and_volumes_in_r²SCAN": "Cl +0.20 e and 15.4 Å³; O -0.87 e and 10.3 Å³", "elastic_dipole_eV": {"r²SCAN": [34.1, 10.5, 20.0, 1.9, 0.0, 0.5], "HSE06": [35.7, 10.7, 19.9, 2.2, 0.0, 0.5], "PBEsol": [31.9, 10.1, 18.8, 1.8, 0.4, 0.3]}, "relaxation_volume_Å3": {"r²SCAN": 17.6, "HSE06": 16.9, "PBEsol": 17.2}, "relaxation_volume_with_the_Fermi_level_at_the_conduction_band_Å3": {"r²SCAN": 17.1, "HSE06": 16.7, "PBEsol": 16.0}}, "hop": {"largest_moves_between_its_ends": "Cl by (0.1, -1.3, -1.0) Å and O by (-0.8, 0.5, 0.4) Å", "barrier_eV": {"r²SCAN": 1.09, "HSE06": 0.98, "PBEsol": 0.96}, "migration_dipole_eV": {"r²SCAN": [15.6, -7.9, 6.4, 1.9, 0.0, 0.5], "HSE06": [16.3, -8.7, 5.8, 2.2, 0.0, 0.5], "PBEsol": [15.1, -6.8, 6.1, 1.8, 0.4, 0.3]}, "migration_volume_Å3": {"r²SCAN": 4.7, "HSE06": 4.0, "PBEsol": 4.9}, "slopes_of_the_barrier": {"meV_per_%_of_biaxial_strain": {"(0 0 1)": {"r²SCAN": 16, "HSE06": 5, "PBEsol": 12}}, "meV_per_%_of_strain_under_uniaxial_stress": {"[1 0 0]": {"r²SCAN": -134, "HSE06": -149, "PBEsol": -123}, "[0 1 0]": {"r²SCAN": 147, "HSE06": 153, "PBEsol": 133}}}, "classical_rates_with_an_assumed_prefactor_of_1e13_per_s": {"at_400_°C": {"log10_of_hops_per_s": {"r²SCAN": 4.8, "HSE06": 5.6, "PBEsol": 5.8}, "factor_at_1_GPa_of_pressure": {"r²SCAN": 0.61, "HSE06": 0.65, "PBEsol": 0.59}, "range_of_the_methods_in_decades": 1.0}}}, "agreement_of_the_methods": "Each of the defect's volumes and slopes has 3 methods. Of the 8 that aren't close to zero, they agree on every sign, and their range is a median 13% of the largest size.", "series_in_r²SCAN": {"hydrostatic_pressure": {"volume_change_%": [-1.5, 0.0, 1.5], "pressure_GPa": [2.9, 0.0, -2.78], "lowest_form": {"mean_distance_from_Cl_to_its_3_nearest_Ti_Å": [2.363, 2.371, 2.378]}, "saddle": {"mean_distance_from_Cl_to_its_1_nearest_O_Å": [1.64, 1.643, 1.648]}, "barrier_eV": [1.18, 1.091, 1.024]}, "biaxial_strain_on_(0 0 1)": {"strain_%": [-2.0, -1.0, 0.0, 1.0, 2.0], "stress_GPa": [-5.89, -2.97, 0.0, 3.04, 6.17], "volume_change_per_unit_strain": 0.54, "lowest_form": {"mean_distance_from_Cl_to_its_3_nearest_Ti_Å": [2.369, 2.368, 2.371, 2.376, 2.383]}, "saddle": {"mean_distance_from_Cl_to_its_1_nearest_O_Å": [1.638, 1.643, 1.643, 1.641, 1.639]}, "barrier_eV": [0.969, 1.061, 1.091, 1.099, 1.096]}, "uniaxial_stress_along_[1 0 0]_unless_another_is_named": {"strain_%": [-1.0, 0.0, 1.0], "stress_GPa": [-2.46, 0.0, 2.42], "volume_change_per_unit_strain": 0.22, "lowest_form": {"direction": ["[1 0 0]", null, "[0 1 0]"], "mean_distance_from_Cl_to_its_3_nearest_Ti_Å": [2.372, 2.371, 2.376]}, "saddle": {"direction": ["[0 1 0]", null, "[1 0 0]"], "mean_distance_from_Cl_to_its_1_nearest_O_Å": [1.642, 1.643, 1.64]}, "barrier_eV": [1.03, 1.091, 1.037]}}, "run_times": ["r²SCAN relaxation and search for lower states of the perfect supercell, in the DFT code (162 atoms): 199 s on 8 vCPUs (AMD EPYC).", "r²SCAN relaxation and search for lower states, in the DFT code (163 atoms): 367 s on 8 vCPUs (Intel Xeon).", "r²SCAN relaxations and searches for lower states under strain of the perfect supercell, in the DFT code, 4 runs (162 atoms): 384 to 749 s each on 8 vCPUs (AMD EPYC).", "r²SCAN relaxations and searches for lower states under strain, in the DFT code (163 atoms): 1,748 s on 8 vCPUs (AMD EPYC).", "r²SCAN saddle search and search for lower states, in the DFT code (163 atoms): 926 s on 8 vCPUs (AMD EPYC).", "r²SCAN saddle searches and searches for lower states under strain, in the DFT code (163 atoms): 3,338 s on 8 vCPUs (AMD EPYC).", "HSE06 relaxation and search for lower states of the perfect supercell, in the DFT code (162 atoms): 39 s on one H200.", "HSE06 relaxation and search for lower states, in the DFT code (163 atoms): 37 s on one H200.", "HSE06 saddle search and search for lower states, in the DFT code, 2 runs (163 atoms): 40 to 79 s each on one H200.", "PBEsol relaxation and search for lower states of the perfect supercell, in the DFT code (162 atoms): 100 s on 8 vCPUs (AMD EPYC).", "PBEsol relaxation and search for lower states, in the DFT code (163 atoms): 139 s on 8 vCPUs (AMD EPYC).", "PBEsol saddle search and search for lower states, in the DFT code (163 atoms): 152 s on 8 vCPUs (AMD EPYC)."]}